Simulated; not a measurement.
{"formula": "K3Al2(PO4)3", "space_group": "Pna2_1", "property": "elastic stiffness", "method": {"name": "r²SCAN, from the stresses under strains of about 1% with the atoms relaxed, at 0 K", "program": "dft", "known_error": "In our tests of r²SCAN on semiconductors and insulators without moments, the bulk modulus was typically 6% from the measured one (167 crystals), and the shear modulus 4%, mostly too high (57)."}, "notes": ["The constants are the independent ones, in Voigt's notation, with x along a and y in the plane of a and b.", "The first three moduli are a polycrystal's, as Hill's means of Reuss's and Voigt's bounds, and they give the sound speeds and the Debye temperature. The hydrostatic bulk modulus is a single crystal's, in the limit of zero pressure. The minimum conductivity is Cahill's estimate of what vibrations alone would carry in the same solid fully disordered, at high temperature, and isn't the crystal's.", "An elastically stable crystal can still have unstable vibrations.", "The remaining notes are on the crystal's structure and ground state.", "The gap in r²SCAN is typically 20 to 30% too narrow, by our tests."], "structure": {"cell": {"a": 8.653, "b": 16.926, "c": 8.468}, "sites": [["K", "4a", 0.0106, 0.0982, 0], ["K", "4a", 0.046, 0.856, 0.0261], ["K", "4a", 0.1763, 0.4914, 0.7239], ["Al", "4a", 0.13, 0.332, 0.1829], ["Al", "4a", 0.1501, 0.6607, 0.194], ["P", "4a", 0.1581, 0.2862, 0.8362], ["P", "4a", 0.2074, 0.6874, 0.8288], ["P", "4a", 0.2382, 0.9976, 0.7561], ["O", "4a", 0.0296, 0.294, 0.7095], ["O", "4a", 0.0395, 0.6614, 0.7933], ["O", "4a", 0.0785, 0.2936, 0.9993], ["O", "4a", 0.0883, 0.0297, 0.6912], ["O", "4a", 0.1278, 0.5599, 0.2254], ["O", "4a", 0.1753, 0.1326, 0.2599], ["O", "4a", 0.2099, 0.4248, 0.1535], ["O", "4a", 0.2161, 0.8454, 0.309], ["O", "4a", 0.2158, 0.1994, 0.8279], ["O", "4a", 0.2219, 0.6903, 0.011], ["O", "4a", 0.2261, 0.7743, 0.7732], ["O", "4a", 0.2349, 0.976, 0.929]], "relaxed_in": "r²SCAN", "starting_structure": "a measured one from the Crystallography Open Database"}, "values": {"bulk_modulus_GPa": 34.4, "shear_modulus_GPa": 21.7, "young_modulus_GPa": 53.8, "poisson_ratio": 0.24, "elastically_stable": true, "elastic_constants_GPa": {"C11": 46.0, "C12": 22.3, "C13": 19.6, "C22": 92.8, "C23": 20.9, "C33": 57.3, "C44": 20.0, "C55": 26.9, "C66": 20.8}, "density_g_per_cm3": 2.44, "hydrostatic_bulk_modulus_GPa": 33.0, "bulk_modulus_bounds_GPa": [33.0, 35.7], "shear_modulus_bounds_GPa": [21.0, 22.4], "universal_anisotropy_index": 0.41, "bulk_over_shear_modulus": 1.58, "young_moduli_along_x_y_z_GPa": [36.6, 79.3, 47.4], "linear_compressibilities_along_x_y_z_per_TPa": [14.9, 4.81, 10.6], "longitudinal_sound_speed_km_per_s": 5.09, "transverse_sound_speed_km_per_s": 2.98, "mean_sound_speed_km_per_s": 3.31, "debye_temperature_K": 395, "minimum_lattice_thermal_conductivity_W_per_m_K": 0.99}, "ground_state": {"method": "r²SCAN", "program": "dft", "energy_above_hull_meV_per_atom": 0, "magnetic_order": "none"}, "run_times": {"this_property": ["r²SCAN relaxation in a fixed cell for the elastic constants, 7 runs (80 atoms, 18 k-points): from 46 s (2 steps) to 4.4 min (7 steps) on 16 vCPUs (Intel Xeon), summing to 19 min."]}}